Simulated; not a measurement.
{"formula": "Zr3MoRh2", "space_group": "P-3m1", "property": "relaxed structure and formation energy", "method": {"name": "r²SCAN", "program": "dft", "known_error": "On alloys and other crystals with few anions or none in our tests, it missed measured formation enthalpies by 0.05 eV per atom and volumes by 1.5% on average. Its competing phases and elements may have used any of our builds. Put on one zero, their energies agreed within 0.13 meV per atom in nine of ten, but about one magnetic run in fifty ended in another state."}, "notes": ["A learned potential took the relaxation's first steps, and DFT finished it. No distortion of lower symmetry was looked for, except any that an order of spins or orbitals brings, so the crystal may be unstable against one.", "The hull is built from a list of measured and predicted phases of these elements, in the same method. Most of those were relaxed by a learned potential and then loosely by DFT, which in a few left the potential's cell as it was.", "In our tests the cohesive energies of 22 transition metals missed by 0.4 eV per atom on average, and a compound carries its elements' errors in proportion.", "The states at the Fermi level are averaged over about 0.1 eV.", "A label such as Zr1 counts that element's sites, in the structure's order.", "The formation energy is relative to ω-Zr (lower in r²SCAN than its usual form), bcc Mo and fcc Rh.", "Our list of phases has no other structure of this formula, so none was compared."], "values": {"formation_energy_eV_per_atom": -0.602, "energy_above_hull_meV_per_atom": 13, "cohesive_energy_eV_per_atom": 6.2, "band_gap_eV": 0.0, "states_at_fermi_level_per_eV_per_atom": 0.56, "unenhanced_sommerfeld_coefficient_mJ_per_K2_per_mol_of_atoms": 1.32, "density_g_per_cm3": 8.95, "volume_Å3_per_atom": 17.8, "magnetic_order": "none", "dimensions_of_bonding": 3, "is_polar": false, "nearest_neighbours_Å": {"Zr–Mo": 2.77, "Zr–Rh": 2.82}, "neighbours": {"Zr1": "5 Rh (1 at 2.82, 1 at 2.86 and 3 at 2.88 Å), 3 Mo at 2.83 Å and 6 Zr (3 at 3.28 and 3 at 3.29 Å)", "Zr2": "4 Rh (3 at 2.85 and 1 at 2.89 Å), 4 Mo (3 at 2.87 and 1 at 2.88 Å) and 6 Zr (3 at 3.28 and 3 at 3.29 Å)", "Zr3": "1 Mo at 2.77 Å, 7 Rh (1 at 2.82, 3 at 2.83 and 3 at 2.86 Å) and 6 Zr (3 at 3.29 and 3 at 3.31 Å)", "Mo": "8 Zr at 2.77 to 2.88 Å and 6 Rh (3 at 3.29 and 3 at 3.32 Å)", "Rh1": "8 Zr (2 at 2.82 and 6 at 2.85 Å) and 6 Mo at 3.32 Å", "Rh2": "8 Zr at 2.86 Å and 6 Rh at 3.26 Å", "Rh3": "8 Zr at 2.82 to 2.89 Å, 3 Rh at 3.26 Å and 3 Mo at 3.29 Å"}, "lowest_mixture_of_other_formulas": [{"formula": "ZrRh", "space_group": "Pnma", "share_of_atoms": 0.542, "formation_energy_eV_per_atom": -0.871, "structure_is_from": "the Materials Project"}, {"formula": "ZrMo2", "space_group": "Fd-3m", "share_of_atoms": 0.25, "formation_energy_eV_per_atom": -0.13, "structure_is_from": "the Materials Project"}, {"formula": "Zr7Rh3", "space_group": "P6_3mc", "share_of_atoms": 0.208, "formation_energy_eV_per_atom": -0.532, "structure_is_from": "Alexandria"}], "energy_above_that_mixture_meV_per_atom": 13}, "structure": {"cell": {"a": 4.66, "c": 11.36}, "sites": [["Zr", "2c", 0, 0, 0.248], ["Zr", "2d", "1/3", "2/3", 0.0831], ["Zr", "2d", "1/3", "2/3", 0.5852], ["Mo", "2d", "1/3", "2/3", 0.8294], ["Rh", "1a", 0, 0, 0], ["Rh", "1b", 0, 0, 0.5], ["Rh", "2d", "1/3", "2/3", 0.3373]], "relaxed_in": "r²SCAN", "before_relaxation": {"source": "a guess, made by putting other elements into another crystal's structure, and relaxing or resizing it with learned potentials", "space_group": "P-3m1", "cell": {"a": 4.669, "c": 11.412}, "sites": [["Zr", "2c", 0, 0, 0.2467], ["Zr", "2d", "1/3", "2/3", 0.0834], ["Zr", "2d", "1/3", "2/3", 0.5871], ["Mo", "2d", "1/3", "2/3", 0.8282], ["Rh", "1a", 0, 0, 0], ["Rh", "1b", 0, 0, 0.5], ["Rh", "2d", "1/3", "2/3", 0.3407]]}}, "notes_on_the_results": {"notes": ["The relaxed crystal is itself among the listed phases, one built by analogy with a form of Hf₃MoRh₂.", "No lower state came from starting with parallel or opposed spins."]}, "run_times": {"relaxation_and_ground_state": ["The learned potential PET-MAD, first guess at the structure, which DFT may not use (12 atoms): 10 s on 4 vCPUs (AMD EPYC).", "r²SCAN single point, 9 runs (12 atoms): from 9 s (144 k-points, light settings) to 26 s (144 k-points, spin-polarised, light settings) on 4 vCPUs (Intel Xeon), summing to 2.8 min.", "r²SCAN single point, 3 runs (24 atoms, spin-polarised, light settings): from 34 s to 37 s (both of those: 72 k-points) on 16 vCPUs (Intel Xeon), summing to 1.8 min.", "r²SCAN relaxation (12 atoms, 243 k-points, 5 steps): 11 s on 16 vCPUs (Intel Xeon).", "r²SCAN single point with band energies (12 atoms, 243 k-points, bands at 139 k-points): 18 s on 16 vCPUs (Intel Xeon).", "Together these used 48 vCPU-minutes."]}}